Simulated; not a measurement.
{"material": "amorphous SiO₂/largely crystalline HfO₂ with an oxide layer of 50% Ce and 50% Gd", "family": "dipole layers between amorphous silica and largely crystalline hafnia", "design": {"dopant": "Ce", "codopant": "Gd", "share": 50}, "added_cations_1e14_per_cm2": {"Ce": 3.63, "Gd": 3.63}, "method": "Learned potentials made this structure. NEP89 quenched the two films, and PET-MAD relaxed them, and then, with every mass set to 25 u, melted the middle of the stack at 5000 K, held it at 3200 K for 4.5 ps, cooled it to 1400 K in 9 ps and then to 100 K, and relaxed it. r²SCAN in VASP at 420 eV (PAW, Γ point, dipole correction) then relaxed it for up to 12 steps, towards 0.12 eV/Å. Atoms tagged 0 stayed where the potentials put them, and those tagged 2 moved as one body. A threshold shift is the vacuum step of a blank, which is the same stack with a layer of HfO₂, less this stack's. The learned potential is poor for open 4f shells, so it melted Y in place of Gd, and only the DFT relaxation tells the two apart. There Gd is trivalent, with its 4f electrons held in the core, so their levels are left out of the gap. Our DFT code has no PAW file of Eu, Gd or Yb with 4f in the core, so VASP calculated these cells. The undoped ones are our DFT code's.", "check_against_measurements": "This method missed its check: for six elements, differences between mean shifts were 0.32 V off, where 0.25 was allowed and predicting no change gives 0.44. That supports a large change's direction, and not its size. The other quantities are unchecked. No measured shift was compared for Ce. Measured with Gd alone, in other stacks: about −0.35 V from a cap of unknown dose, though +0.11 V without the gate's silicon overlayer (Caraveo-Frescas et al., Applied Physics Letters, 2012).", "limits": "There is no silicon channel, gate metal or fixed charge, and the layer was put at the interface by hand. The potentials have no explicit long-range electrostatics. PET-MAD's energies favour large dipoles more than r²SCAN's do, so it probably exaggerates differences between layers. The slab's free faces can set its gap. The melt's height is fixed by an assumed volume for each oxide, which the added thickness mostly repeats.", "note": "This is one small glass. Its step scatters from glass to glass by 0.6 to 1.2 V, depending on the layer, so only the mean of many is a prediction. A state's shares are of its weight inside VASP's PAW spheres, and another division would give other shares.", "zero_of_the_shifts": "The blank only adds HfO₂ to HfO₂, which should shift nothing, yet its vacuum step lies 0.26 ± 0.05 V from that of the stack with no layer, for an unknown cause. So the zero of these shifts is unsure by about that much, and those from the blank were mostly more negative than the measured ones.", "threshold_shift_of_all_cells_V": {"mean": -0.372, "standard_error": 0.061, "cells": 125, "mean_from_the_stack_with_no_layer": -0.116}, "r2SCAN": {"vacuum_step_hafnia_less_silica_eV": 0.392, "slab_gap_eV": 1.144, "highest_filled_state_shares": {"Si": 0.0, "O": 0.91, "Hf": 0.05, "Ce": 0.04, "Gd": 0.01}, "lowest_empty_state_shares": {"Si": 0.0, "O": 0.01, "Hf": 0.0, "Ce": 0.99, "Gd": 0.0}, "threshold_shift_V": -0.788, "largest_force_left_eV_per_angstrom": 0.551, "dopants": {"Ce": {"effective_coordination_number": 4.91, "oxygen_bond_angstrom": 2.224, "share_of_its_oxygens_on_Si": 0.43, "share_of_its_oxygens_on_Hf": 0.62}, "Gd": {"effective_coordination_number": 5.17, "oxygen_bond_angstrom": 2.275, "share_of_its_oxygens_on_Si": 0.52, "share_of_its_oxygens_on_Hf": 0.43}}, "Si_O_Si_bridges": 40, "oxygens_on_one_Si": 16, "O_O_bonds": 0}, "structure_from_the_learned_potentials": {"cell_angstrom": [10.5, 10.5, 30.0], "elements": "Si O O Si Si Si Si O O Si Si O Si O O O O O O Si O O Si O O O O Si O Si O Si O O O O O O Si O O O Si O Si O Si Si O Si O Si Si O O Si O O O O O O O Si O Si O O O O O O O O O O Hf O O O O O O Hf Hf O Hf Hf Hf Hf O Hf O O Hf Hf Hf O O O O O O Hf Hf O O O O O O O Hf O O Hf O O O O O Hf O Hf O O O O O O O Hf O Hf O Hf Hf O O O Hf O Hf Hf O O O O O O O O O Ce Gd Ce Gd Gd O Gd Ce O O Ce O O", "tags": "1110011111001010100011011001101010001010101110000111001010011011011101011112112112111111121112112111212211211121221112212111221212211211211122111111111111111111111111", "positions_angstrom": [[10.222, 1.417, 15.21], [4.416, 4.321, 10.654], [3.418, 5.412, 12.708], [3.596, 3.694, 6.499], [5.059, 10.08, 8.319], [6.922, 3.764, 14.066], [4.283, 4.107, 12.27], [0.01, 8.992, 11.897], [1.102, 7.762, 15.61], [2.633, 6.67, 11.963], [6.963, 6.134, 8.086], [6.933, 4.547, 8.377], [9.457, 9.768, 10.972], [4.485, 0.013, 5.109], [8.171, 3.924, 13.039], [4.47, 0.942, 7.623], [1.348, 1.435, 11.835], [0.477, 1.61, 7.766], [4.698, 9.013, 7.171], [1.615, 8.083, 6.958], [5.608, 4.09, 13.171], [10.252, 5.842, 9.246], [4.222, 6.594, 6.452], [0.174, 4.354, 11.352], [8.206, 3.695, 10.519], [10.227, 4.294, 7.108], [6.672, 10.283, 8.486], [4.262, 9.303, 11.087], [3.583, 0.098, 11.852], [5.058, 1.201, 6.106], [6.955, 7.129, 12.254], [3.952, 9.093, 5.708], [10.056, 10.438, 9.59], [4.401, 7.62, 5.171], [2.312, 8.982, 5.749], [0.42, 6.954, 6.886], [4.758, 9.398, 14.164], [8.428, 6.353, 7.384], [4.377, 3.163, 9.498], [5.656, 6.439, 7.194], [1.805, 7.234, 13.208], [4.059, 3.789, 8.047], [2.859, 1.585, 11.424], [3.307, 2.012, 9.934], [7.273, 3.262, 9.304], [4.502, 2.638, 5.655], [7.608, 0.792, 7.587], [0.862, 3.185, 7.583], [8.03, 2.126, 8.458], [6.946, 7.969, 10.833], [1.827, 4.371, 15.329], [0.904, 4.962, 10.054], [9.959, 5.845, 7.625], [2.048, 3.235, 6.483], [8.139, 8.782, 14.681], [10.395, 0.1, 8.02], [6.745, 6.949, 9.538], [1.39, 3.783, 9.01], [3.802, 5.15, 5.851], [4.111, 9.683, 9.535], [8.398, 8.567, 10.518], [8.996, 0.065, 7.158], [3.584, 2.646, 12.448], [7.237, 1.52, 16.101], [0.916, 9.347, 7.759], [2.085, 2.927, 16.05], [5.855, 2.526, 9.622], [3.612, 7.885, 11.459], [6.688, 1.162, 6.271], [1.988, 6.041, 10.596], [2.917, 7.122, 7.367], [5.871, 9.133, 11.224], [3.805, 0.643, 20.822], [0.032, 5.311, 19.894], [1.009, 0.408, 20.569], [6.759, 0.122, 24.891], [7.947, 3.39, 19.117], [8.036, 4.818, 20.432], [8.689, 5.899, 23.251], [5.055, 6.776, 18.887], [1.646, 2.963, 20.196], [9.953, 3.858, 22.51], [2.903, 5.32, 19.732], [4.832, 3.177, 18.14], [9.792, 6.724, 18.472], [5.697, 9.434, 18.782], [1.491, 8.848, 17.268], [6.638, 6.303, 19.97], [0.179, 2.212, 21.529], [5.286, 5.699, 23.761], [9.304, 7.391, 21.045], [5.554, 2.138, 21.794], [7.784, 7.157, 18.508], [3.599, 9.29, 23.719], [6.969, 10.152, 20.062], [10.295, 5.797, 21.91], [7.625, 7.477, 22.545], [6.732, 1.808, 20.101], [6.284, 8.016, 16.296], [7.256, 4.825, 15.249], [6.671, 4.7, 24.735], [6.767, 8.237, 20.886], [0.391, 7.4, 23.015], [5.519, 9.741, 23.701], [3.24, 7.403, 19.386], [8.995, 9.895, 20.474], [7.433, 2.565, 22.801], [6.17, 6.018, 21.973], [0.674, 5.596, 17.311], [8.933, 4.421, 17.68], [2.011, 2.362, 22.636], [6.581, 0.054, 16.126], [2.763, 0.434, 22.464], [6.084, 7.769, 23.871], [3.005, 9.442, 18.776], [1.456, 4.477, 18.774], [1.087, 0.353, 17.914], [6.404, 0.154, 22.084], [4.645, 3.986, 22.738], [6.766, 2.476, 17.342], [3.532, 6.43, 24.263], [2.97, 3.995, 21.573], [1.165, 7.601, 18.972], [9.877, 0.281, 18.939], [8.568, 9.156, 23.162], [9.912, 0.69, 22.606], [0.539, 2.387, 16.265], [8.924, 2.286, 24.84], [6.854, 2.278, 14.709], [1.86, 5.525, 22.228], [4.479, 1.176, 23.287], [6.142, 8.082, 14.176], [4.282, 1.22, 17.997], [8.201, 0.815, 23.722], [4.382, 3.132, 20.253], [10.192, 9.155, 21.98], [8.325, 3.942, 23.936], [6.248, 4.547, 18.712], [9.562, 2.174, 19.713], [3.37, 7.751, 21.305], [2.482, 7.558, 23.019], [1.478, 9.489, 22.767], [2.642, 0.937, 19.162], [8.027, 8.926, 16.711], [4.948, 6.577, 14.768], [9.594, 6.206, 13.557], [3.195, 7.45, 17.151], [9.897, 8.852, 17.719], [4.388, 4.513, 16.762], [2.814, 9.862, 16.078], [8.72, 0.475, 11.715], [8.85, 1.107, 16.075], [0.462, 0.037, 14.761], [8.76, 5.585, 11.802], [10.289, 8.346, 13.923], [9.632, 4.972, 15.664], [9.741, 2.302, 11.936], [6.047, 5.885, 16.819], [3.004, 1.96, 15.201], [2.765, 0.171, 14.139], [4.688, 9.652, 17.04], [9.935, 2.445, 14.038], [9.028, 6.838, 16.386], [2.822, 6.323, 15.291], [2.496, 3.004, 17.692], [8.022, 10.475, 18.261]]}, "structure_after_r2SCAN": {"cell_angstrom": [10.5, 10.5, 30.0], "elements": "Si O O Si Si Si Si O O Si Si O Si O O O O O O Si O O Si O O O O Si O Si O Si O O O O O O Si O O O Si O Si O Si Si O Si O Si Si O O Si O O O O O O O Si O Si O O O O O O O O O O Hf O O O O O O Hf Hf O Hf Hf Hf Hf O Hf O O Hf Hf Hf O O O O O O Hf Hf O O O O O O O Hf O O Hf O O O O O Hf O Hf O O O O O O O Hf O Hf O Hf Hf O O O Hf O Hf Hf O O O O O O O O O Ce Gd Ce Gd Gd O Gd Ce O O Ce O O", "tags": "1110011111001010100011011001101010001010101110000111001010011011011101011112112112111111121112112111212211211121221112212111221212211211211122111111111111111111111111", "positions_angstrom": [[10.295, 1.245, 15.135], [4.415, 4.302, 10.622], [3.437, 5.362, 12.683], [3.596, 3.694, 6.499], [5.059, 10.08, 8.319], [6.929, 3.448, 13.97], [4.293, 4.05, 12.231], [0.026, 8.66, 11.799], [1.047, 7.332, 15.632], [2.693, 6.661, 11.946], [6.963, 6.134, 8.086], [6.933, 4.547, 8.377], [9.544, 9.608, 10.95], [4.485, 0.013, 5.109], [8.172, 3.528, 12.924], [4.47, 0.942, 7.623], [1.436, 1.192, 11.839], [0.477, 1.61, 7.766], [4.698, 9.013, 7.171], [1.615, 8.083, 6.958], [5.658, 3.958, 13.071], [10.265, 5.831, 9.241], [4.222, 6.594, 6.452], [0.211, 4.295, 11.345], [8.246, 3.677, 10.467], [10.227, 4.294, 7.108], [6.672, 10.283, 8.486], [4.362, 9.249, 11.063], [3.746, 0.053, 11.85], [5.058, 1.201, 6.106], [7.127, 7.111, 12.219], [3.952, 9.093, 5.708], [10.094, 10.452, 9.618], [4.401, 7.62, 5.171], [2.312, 8.982, 5.749], [0.42, 6.954, 6.886], [4.882, 9.141, 14.134], [8.428, 6.353, 7.384], [4.373, 3.131, 9.483], [5.656, 6.439, 7.194], [1.937, 7.278, 13.215], [4.059, 3.789, 8.047], [2.926, 1.491, 11.43], [3.329, 1.963, 9.933], [7.269, 3.264, 9.281], [4.502, 2.638, 5.655], [7.608, 0.792, 7.587], [0.862, 3.185, 7.583], [8.03, 2.126, 8.458], [7.043, 7.932, 10.786], [1.991, 4.088, 15.27], [0.908, 4.957, 10.057], [9.959, 5.845, 7.625], [2.048, 3.235, 6.483], [8.214, 8.445, 14.865], [10.395, 0.1, 8.02], [6.747, 6.899, 9.538], [1.39, 3.783, 9.01], [3.802, 5.15, 5.851], [4.126, 9.648, 9.528], [8.433, 8.558, 10.333], [8.996, 0.065, 7.158], [3.548, 2.629, 12.42], [7.241, 1.232, 15.993], [0.916, 9.347, 7.759], [2.239, 2.63, 15.969], [5.864, 2.518, 9.614], [3.701, 7.831, 11.412], [6.688, 1.162, 6.271], [1.988, 6.038, 10.608], [2.917, 7.122, 7.367], [5.961, 9.081, 11.16], [3.955, 0.094, 20.796], [0.131, 4.935, 19.869], [1.159, -0.033, 20.543], [6.843, -0.363, 24.826], [7.992, 2.886, 19.046], [8.147, 4.393, 20.278], [8.773, 5.413, 23.186], [5.148, 6.398, 18.847], [1.714, 2.493, 20.147], [10.037, 3.373, 22.444], [2.954, 4.845, 19.621], [4.864, 2.82, 18.044], [9.91, 6.381, 18.519], [6.237, 8.954, 18.451], [1.556, 8.43, 17.24], [6.722, 5.867, 19.919], [0.267, 1.743, 21.513], [5.371, 5.213, 23.695], [9.387, 6.924, 21.004], [5.63, 1.651, 21.748], [7.884, 6.821, 18.524], [3.684, 8.805, 23.654], [7.144, 9.723, 20.022], [10.383, 5.315, 21.876], [7.71, 6.991, 22.48], [6.826, 1.33, 20.075], [6.278, 7.677, 16.255], [7.363, 4.49, 15.121], [6.756, 4.215, 24.669], [6.862, 7.808, 20.849], [0.476, 6.914, 22.95], [5.603, 9.256, 23.635], [3.316, 6.899, 19.322], [9.113, 9.426, 20.401], [7.517, 2.08, 22.736], [6.267, 5.539, 21.897], [0.693, 5.178, 17.369], [9.008, 3.724, 17.543], [2.095, 1.876, 22.57], [6.684, -0.274, 16.076], [2.848, -0.052, 22.398], [6.169, 7.284, 23.806], [3.215, 8.994, 18.71], [1.463, 3.974, 18.754], [1.267, -0.067, 17.893], [6.489, -0.331, 22.018], [4.729, 3.5, 22.672], [6.728, 2.115, 17.274], [3.617, 5.945, 24.198], [3.049, 3.503, 21.53], [1.239, 7.275, 18.972], [10.065, -0.117, 18.937], [8.652, 8.671, 23.097], [9.996, 0.205, 22.541], [0.699, 2.074, 16.243], [9.008, 1.8, 24.775], [6.714, 1.978, 14.621], [1.944, 5.039, 22.163], [4.564, 0.691, 23.222], [6.283, 7.857, 14.198], [4.349, 0.811, 17.943], [8.285, 0.329, 23.656], [4.411, 2.608, 20.203], [10.28, 8.668, 21.939], [8.41, 3.456, 23.871], [6.284, 4.123, 18.705], [9.667, 1.752, 19.726], [3.44, 7.244, 21.232], [2.567, 7.072, 22.953], [1.562, 9.003, 22.702], [2.809, 0.461, 19.182], [7.956, 8.601, 16.967], [5.055, 6.323, 14.649], [9.602, 5.948, 13.569], [3.202, 6.995, 17.125], [9.958, 8.48, 17.699], [4.565, 4.136, 16.622], [2.856, 9.321, 15.954], [8.86, 0.235, 11.861], [8.868, 1.072, 15.9], [0.47, -0.162, 14.67], [8.745, 5.364, 11.888], [10.272, 8.155, 13.95], [9.752, 4.606, 15.679], [9.872, 2.112, 11.873], [6.232, 5.504, 16.754], [3.101, 1.604, 15.117], [2.795, -0.21, 14.066], [4.764, 9.314, 16.948], [10.151, 2.367, 13.999], [9.021, 6.331, 16.494], [2.932, 6.096, 15.18], [2.669, 2.727, 17.59], [8.247, 10.312, 18.211]]}, "run_times": ["melt and quench of 2 cells with the learned potential PET-MAD, 64 runs (166 atoms): 2,301 to 6,951 s each on 4 vCPUs (AMD EPYC, Intel Xeon).", "r²SCAN relaxation in VASP, 128 runs (166 atoms): 1,410 to 22,341 s each on 16 vCPUs (AMD EPYC, Intel Xeon).", "HSE06 single point in VASP, 4 runs (166 atoms): 1,555 to 2,785 s each on 16 vCPUs (AMD EPYC, Intel Xeon)."]}